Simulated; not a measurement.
{"formula": "(NH4)(N3O4)", "space_group": "P2_1/c", "property": "effective masses", "method": {"name": "r²SCAN+rVV10 without spin–orbit coupling or phonons, as the bare bands' conductivity masses, averaged over each edge's carriers at 300 K", "program": "The DFT code and BoltzTraP2 26.3.1"}, "notes": ["A carrier's mass is the harmonic mean over directions.", "The distance to the next band is the least at one k-point, among the states within 0.1 eV of the edge.", "A density-of-states mass gives the effective density of states at 300 K, and can lie under the conductivity mass where a band isn't parabolic.", "Coordinates of k are in the reciprocal axes of the conventional cell.", "The remaining notes are on the crystal's structure and ground state.", "In a crystal of molecules, the gap in r²SCAN+rVV10 was typically 35 to 45% narrower than by G₀W₀ in our tests."], "values": {"electron_mass_mₑ": 5.4, "electron_masses_by_direction_mₑ": {"along b": 4.4, "at 14° from the normal to the ab plane": 5.7, "at 14° from a": 6.7}, "electron_density_of_states_mass_mₑ": 4.5, "effective_density_of_conduction_states_at_300_K_per_cm3": 2.4e+20, "conduction_bottom_at": "zone-boundary point k = (0.5, 0, 0)", "distance_to_the_next_conduction_band_eV": 0.0, "hole_mass_mₑ": 11, "hole_masses_by_direction_mₑ": {"at 7° from [10−1]": 8.3, "at 7° from [101]": 13, "along b": 14}, "hole_density_of_states_mass_mₑ": 9.3, "effective_density_of_valence_states_at_300_K_per_cm3": 7.1e+20, "valence_top_at": "zone-boundary point k = (0.5, 0, 0)", "distance_to_the_next_valence_band_eV": 0.0}, "structure": {"cell": {"a": 6.939, "b": 11.337, "c": 5.503, "beta": 100.45}, "sites": [["N", "4e", 0.099, 0.1238, 0.1009], ["N", "4e", 0.2693, 0.6205, 0.9652], ["N", "4e", 0.2961, 0.1052, 0.1407], ["N", "4e", 0.3816, 0.1295, 0.9436], ["H", "4e", 0.1715, 0.6884, 0.9633], ["H", "4e", 0.191, 0.5437, 0.9246], ["H", "4e", 0.3543, 0.6164, 0.1383], ["H", "4e", 0.3528, 0.6343, 0.8319], ["O", "4e", 0.0151, 0.1948, 0.9489], ["O", "4e", 0.0145, 0.0691, 0.2459], ["O", "4e", 0.2974, 0.1301, 0.7283], ["O", "4e", 0.436, 0.6418, 0.4974]], "relaxed_in": "r²SCAN+rVV10", "starting_structure": "a measured one from the Crystallography Open Database"}, "ground_state": {"method": "r²SCAN+rVV10", "program": "dft", "energy_above_hull_meV_per_atom": 327, "magnetic_order": "none"}, "notes_on_the_results": {"notes": ["The remaining notes are on the crystal's structure and ground state.", "Its volume ends 5% smaller than in the measured structure from which it began. The calculation leaves out thermal and zero-point expansion."], "on_the_method": {"known_error": "We have no test on crystals of molecules or on bands as narrow as its electrons' and holes', whose masses depend strongly on the functional, and whose real carriers often hop as small polarons."}}, "run_times": {"this_property": ["r²SCAN+rVV10 single point with band energies, 6 runs (48 atoms, 24 k-points): from 6 s (bands at 5 k-points) to 32 s (bands at 320 k-points) on 16 vCPUs, summing to 2.1 min.", "BoltzTraP2, band interpolation and Boltzmann transport (48 atoms, 12 bands, 355 irreducible k-points): 14 s on 4 vCPUs (Intel Xeon).", "Together these used 35 vCPU-minutes."]}}